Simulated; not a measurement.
{"formula": "Na3Pu3VS8", "space_group": "R-3m", "property": "relaxed structure and formation energy", "method": {"name": "r²SCAN", "program": "dft", "known_error": "On compounds of Pa to Cm in our tests, with or without rVV10, it missed over 50 measured formation enthalpies by 0.07 to 0.08 eV per atom and 147 volumes by 2.2% on average."}, "notes": ["A learned potential took the relaxation's first steps, and DFT finished it. No distortion of lower symmetry was looked for, except any that an order of spins or orbitals brings, so the crystal may be unstable against one.", "The values with spin–orbit coupling rest on a further run, with no atom moved and the spins started along c. All the others leave it out. With Pa to Cm we haven't tested the coupling's effect on the formation energy against measurement, and it can differ much between functionals and between programs.", "The hull is built from a list of measured and predicted phases of these elements, in the same method. Most of those were relaxed by a learned potential and then loosely by DFT, which in a few left the potential's cell as it was.", "In our tests the cohesive energies of 22 transition metals missed by 0.4 eV per atom on average, and a compound carries its elements' errors in proportion.", "In our tests the cohesive energies of Th to Cm missed by up to 1 eV per atom.", "The density takes Pu's mass number as 244.", "A label such as S1 counts that element's sites, in the structure's order.", "Our list of phases has no other structure of this formula, so none was compared.", "A partly filled 5f shell has several states in r²SCAN, and a calculation can end in one that is up to 0.1 eV per atom above the lowest, with another gap and another ranking of the magnetic orders.", "The moments on plutonium are the spins alone, without the orbital moment, which opposes the spin and is usually as large or larger. The real moments on plutonium, and their order, may be quite different, or they may vanish. With five 5f electrons plutonium's real moment is about 1 μB at most, and with six it is zero, so a larger spin here doesn't mean a larger real moment.", "Plutonium has no stable isotope, so this crystal is radioactive.", "Without a U, r²SCAN can turn an insulating sulfide or selenide with moments into a metal, as r²SCAN did GaV₄S₈ in our tests, though most such metals had no gap in HSE06 either.", "r²SCAN can give a metal moments that are too large, or that the real one lacks, and can choose the wrong order."], "caution": "Some of these results are doubtful; see the notes after them.", "structure": {"cell": {"a": 7.9, "c": 19.854}, "sites": [["Na", "9d", 0.5, 0, 0.5], ["Pu", "9e", 0.5, 0, 0], ["V", "3a", 0, 0, 0], ["S", "6c", 0, 0, 0.255], ["S", "18h", 0.1532, 0.8468, 0.0698]], "relaxed_in": "r²SCAN", "before_relaxation": {"source": "a calculated one from the Alexandria database", "space_group": "R-3m", "cell": {"a": 7.783, "c": 20.163}, "sites": [["Na", "9d", 0.5, 0, 0.5], ["Pu", "9e", 0.5, 0, 0], ["V", "3a", 0, 0, 0], ["S", "6c", 0, 0, 0.2567], ["S", "18h", 0.1542, 0.8458, 0.0696]]}}, "values": {"formation_energy_eV_per_atom": -1.743, "energy_above_hull_meV_per_atom": 21, "cohesive_energy_eV_per_atom": 4.49, "band_gap_eV": 0.0, "states_at_fermi_level_per_eV_per_atom": 0.51, "unenhanced_sommerfeld_coefficient_mJ_per_K2_per_mol_of_atoms": 1.19, "density_g_per_cm3": 5.15, "volume_Å3_per_atom": 23.84, "magnetic_order": "ferromagnetic", "kind_of_order_is_decided_in_this_method": false, "net_moment_μB_per_formula_unit": 16.0, "formation_energy_with_spin_orbit_eV_per_atom": -1.739, "band_gap_with_spin_orbit_eV": 0.0, "states_at_fermi_level_with_spin_orbit_per_eV_per_atom": 0.67, "dimensions_of_bonding": 3, "is_polar": false, "nearest_neighbours_Å": {"V–S": 2.51, "Pu–S": 2.75, "Na–S": 2.88}, "neighbours": {"Na": "6 S (2 at 2.88 and 4 at 2.92 Å) [NaS₆ octahedron, angles 77 to 103°]", "Pu": "6 S (4 at 2.75 and 2 at 2.76 Å) [PuS₆ octahedron, angles 78 to 102°]", "V": "6 S at 2.51 Å [VS₆ octahedron]", "S1": "3 Pu at 2.76 Å and 3 Na at 2.88 Å", "S2": "1 V at 2.51 Å, 2 Pu at 2.75 Å and 2 Na at 2.92 Å"}, "shortest_distances_of_other_pairs_Å": {"Na–Na": 3.95, "Pu–Pu": 3.95, "Pu–V": 3.95}, "lowest_mixture_of_other_formulas": [{"formula": "Na2PuS3", "space_group": "C2/m", "share_of_atoms": 0.533, "formation_energy_eV_per_atom": -1.695, "structure_is_by_analogy": true}, {"formula": "NaPu5S8", "space_group": "I-4", "share_of_atoms": 0.311, "formation_energy_eV_per_atom": -2.113, "structure_is_by_analogy": true}, {"formula": "V3S4", "space_group": "C2/m", "share_of_atoms": 0.156, "formation_energy_eV_per_atom": -1.304, "structure_is_from": "the Materials Project"}], "energy_above_that_mixture_meV_per_atom": 21}, "notes_on_the_results": {"notes": ["The states at the Fermi level are averaged over about 0.1 eV. Its bands overlap so little that this average may be what gives it most of them, so they and the Sommerfeld coefficient are only rough.", "Through its 6 S, Na shares edges with 4 Na, 4 Pu and 2 V, and corners with 6 Pu. Through its 6 S, Pu shares edges with 4 Na, 4 Pu and 2 V, and corners with 6 Na. Through its 6 S, V shares edges with 6 Na and 6 Pu.", "The formation energy is relative to bcc Na, distorted δ-Pu (not its usual form, antiferromagnetic in r²SCAN, unlike the real metal), bcc V and orthorhombic S₈.", "The magnetic order is undecided, since the lowest states are too close to rank with confidence.", "The V ions lie on a symmetry axis and, by a rough count from the net moment, may have their d level partly filled, and no run started from a Jahn–Teller distortion that alternates from ion to ion. So r²SCAN could have missed a gap that needs such a distortion, or an order of the orbitals or charges.", "Any gap is under 0.05 eV, as the valence and conduction bands touch or nearly do. r²SCAN puts the filled 5f levels of plutonium too high and the empty ones too low, which can close a gap, and then makes its magnetic order unreliable.", "Spin–orbit coupling's change in the states at the Fermi level is so large that it may come from a sharp peak in the density of states, and is then unreliable."]}, "run_times": {"relaxation_and_ground_state": ["The learned potential PET-OMat, first guess at the structure, which DFT may not use (15 atoms): 8 s on 4 vCPUs (Intel Xeon).", "r²SCAN single point, 3 runs (15 atoms, spin-polarised): from 30 s (3×3×3 k-mesh) to 52 s (98 k-points, light settings) on 4 vCPUs (AMD EPYC), summing to 2.1 min.", "r²SCAN single point, 12 runs (spin-polarised): from 19 s (15 atoms, 128 k-points, light settings) to 8.1 min (60 atoms, 64 k-points, light settings) on 16 vCPUs (Intel Xeon), summing to 22 min.", "r²SCAN relaxation, 2 runs (15 atoms, spin-polarised): 37 s (5×5×5 k-mesh, 2 steps) and 56 s (4×4×4 k-mesh, 6 steps) on 16 vCPUs.", "r²SCAN single point with band energies, 2 runs (15 atoms, 400 k-points, spin-polarised): 92 s (bands at 11 k-points) and 1.9 min (bands at 90 k-points) on 16 vCPUs (Intel Xeon).", "r²SCAN single point with density of states (15 atoms, 4×4×4 k-mesh, 8×8×8 k-mesh for the density of states, spin-polarised): 27 s on 16 vCPUs (Intel Xeon).", "r²SCAN+SOC single point with density of states (15 atoms, 4×4×4 k-mesh, 8×8×8 k-mesh for the density of states): 6.1 min on 16 vCPUs (Intel Xeon).", "Together these used 9.0 vCPU-hours."]}}